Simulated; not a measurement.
{"formula": "TlCoF4", "space_group": "C2/c", "property": "relaxed structure and formation energy", "method": {"name": "r²SCAN+U (U = 2.3 eV on Co)", "program": "our DFT code", "known_error": "On oxides and halides with a U in our tests, it missed measured formation enthalpies by 0.03 eV per atom and volumes by 1% on average. Its competing phases and elements may have used any of our builds. Put on one zero, their energies agreed within 0.13 meV per atom in nine of ten, but about one magnetic run in fifty ended in another state."}, "notes": ["The values with spin–orbit coupling rest on a further run, with no atom moved and the spins started along c. All the others leave it out. In our tests on six compounds, our DFT code and VASP differed by 0.01 eV per atom on average in the coupling's effect on the formation energy.", "The hull is built from a list of measured and predicted phases of these elements, in the same method. Most of those were relaxed by a learned potential and then loosely by DFT, which in a few left the potential's cell as it was.", "The energies of the metals with a U, and of O₂, F₂ and Cl₂, each have a shift that is fitted to measured formation enthalpies.", "In our tests on fluorides of Cr and Co, the method favoured the metal's higher valence by about 0.2 eV per metal atom, which bears on the energy above the hull.", "A label such as F1 counts that element's sites, in the structure's order.", "The formation energy is relative to hcp Tl, Co's fitted energy and F₂'s fitted energy.", "Our list of phases has no other structure of this formula, so none was compared.", "In our tests on five chlorides and bromides, the gap in r²SCAN with a U was up to 1.5 eV too narrow. We have tested no fluoride, whose gap may be several eV too narrow.", "r²SCAN+U can choose the wrong magnetic order, or give one to a crystal that really has none."], "caution": "Some of these results are doubtful; see the notes after them.", "values": {"formation_energy_eV_per_atom": -2.144, "energy_above_hull_meV_per_atom": 54, "band_gap_eV": 1.82, "gap_is_direct": false, "least_direct_gap_eV": 1.88, "density_g_per_cm3": 6.45, "volume_Å3_per_atom": 14.56, "magnetic_order": "antiferromagnetic", "kind_of_order_is_decided_in_this_method": true, "net_moment_μB_per_formula_unit": 0.0, "formation_energy_with_spin_orbit_eV_per_atom": -2.11, "band_gap_with_spin_orbit_eV": 1.8, "dimensions_of_bonding": 3, "is_polar": false, "nearest_neighbours_Å": {"Co–F": 1.83, "Tl–F": 2.63}, "neighbours": {"Tl": "6 F (2 at 2.63, 2 at 2.85 and 2 at 3.03 Å) [6 more F at 3.31 to 3.32 Å]", "Co": "6 F (2 at 1.83 and 4 at 1.97 Å) [CoF₆ octahedron]", "F1": "1 Co at 1.83 Å and 2 Tl at 2.63 and 2.85 Å", "F2": "2 Co at 1.97 Å (145° apart) and 1 Tl at 3.03 Å"}, "shortest_distances_of_other_pairs_Å": {"Tl–Tl": 3.55, "Co–Co": 3.76, "Tl–Co": 3.97}, "lowest_mixture_of_other_formulas": [{"formula": "CoF2", "space_group": "P4_2/mnm", "share_of_atoms": 0.5, "formation_energy_eV_per_atom": -2.363, "structure_is_from": "the Materials Project"}, {"formula": "TlF2", "space_group": "C2/c", "share_of_atoms": 0.5, "formation_energy_eV_per_atom": -2.032, "structure_is_from": "OQMD"}], "energy_above_that_mixture_meV_per_atom": 54}, "structure": {"cell": {"a": 13.276, "b": 5.256, "c": 5.369, "beta": 111.17}, "sites": [["Tl", "4e", 0, 0.2208, 0.25], ["Co", "4c", 0.25, 0.25, 0], ["F", "8f", 0.1089, 0.3514, 0.8969], ["F", "8f", 0.2116, 0.0496, 0.6689]], "relaxed_in": "r²SCAN+U (U = 2.3 eV on Co)", "before_relaxation": {"source": "a calculated one from the Open Quantum Materials Database", "space_group": "C2/c", "cell": {"a": 13.029, "b": 5.149, "c": 5.105, "beta": 112.07}, "sites": [["Tl", "4e", 0, 0.2085, 0.25], ["Co", "4c", 0.25, 0.25, 0], ["F", "8f", 0.1058, 0.3653, 0.9101], ["F", "8f", 0.204, 0.0787, 0.629]]}}, "notes_on_the_results": {"notes": ["DFT reaches this structure both by itself and after a learned potential has taken the relaxation's first steps. No distortion of lower symmetry was looked for, except any that an order of spins or orbitals brings, so the crystal may be unstable against one.", "Through its 6 F, Tl shares edges with 2 Tl, and corners with 8 Co. Through its 6 F, Co shares corners with 8 Tl and 4 Co (Co–F–Co 145°).", "The relaxed crystal is itself among the listed phases, one built by analogy with a form of TlMnF₄.", "Occupations of the d shells' natural orbitals, out of 1 for each spin, with U = 2.3 eV on Co: Co, majority 1.00 × 3, 0.99 × 2 and minority 1.00, 0.31, 0.17, 0.13, 0.12.", "The electrons with a U may settle in several states, and this is the lowest that a search found in this cell.", "The band gap is indirect, from the zone-boundary point k = (0.5, 0.5, 0) to a point near k = (0.44, 0.22, −0.11). The least direct gap lies at the zone-boundary point k = (0.5, 0.5, 0). Here k is in the reciprocal axes of the conventional cell."]}, "run_times": {"relaxation_and_ground_state": ["The learned potential PET-OMat, first guess at the structure, which DFT may not use (12 atoms): 14 s on 4 vCPUs (Intel Xeon).", "Our DFT code, r²SCAN+U single point, 19 runs: from 7 s (12 atoms, 32 k-points, light settings) to 32 s (12 atoms, 60 k-points, spin-polarised) on 4 vCPUs, summing to 6.0 min.", "Our DFT code, r²SCAN+U single point (24 atoms, 24 k-points, spin-polarised, light settings): 6 s on 16 vCPUs (AMD EPYC).", "Our DFT code, r²SCAN+U search for the lowest filling of the orbitals, 4 runs (12 atoms, 16 k-points, spin-polarised, light settings): 21 to 63 s each on 4 vCPUs (Intel Xeon), summing to 3.0 min.", "Our DFT code, r²SCAN+U relaxation, 6 runs (12 atoms, spin-polarised): from 7 s (60 k-points, 6 steps) to 39 s (120 k-points, 11 steps) on 16 vCPUs, summing to 2.0 min.", "Our DFT code, r²SCAN+U single point with band energies, 2 runs (12 atoms, 243 k-points, spin-polarised): 14 s (bands at 204 k-points) and 25 s (bands at 90 k-points) on 16 vCPUs.", "Our DFT code, r²SCAN+U single point with band energies (12 atoms, 32 k-points, bands at 17 k-points, spin-polarised): 20 s on 4 vCPUs (Intel Xeon).", "Our DFT code, r²SCAN+U+SOC single point with band energies (12 atoms, 32 k-points, bands at 17 k-points): 17 s on 16 vCPUs (Intel Xeon).", "Together these used 86 vCPU-minutes."]}}